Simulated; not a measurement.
{"formula": "FeRuPt14", "space_group": "Amm2", "property": "orbital make-up of the electronic states", "method": {"name": "r²SCAN, with Löwdin's projections of the states", "program": "our DFT code", "known_error": "In our tests on 61 crystals, our DFT code and VASP agreed within 0.05 eV on a centre and 1 point on a share nine times in ten, but another choice of orbitals often changes a share by 10 to 60% of itself, and typically moves a centre by 0.1 eV, or by 0.3 for an early metal's d and 0.7 for a metal's p."}, "notes": ["Our DFT code projects the states on free atoms' orbitals, made orthogonal by Löwdin's method, and our own script averages over energy, so counts and shares are approximate.", "A shell's centre is the mean energy of the middle 80% of its filled states, over all its element's atoms, and its marks are the means around their 10% and 90% points. Its count includes its share of the bonds, so a formally empty shell has one too.", "Energies are from the Fermi level, and states are counted down to −12 eV. A shell may have gaps between its marks, so its centre is a mean and needn't be a level. Weight in a distant band can pull a mark far out, and the centre too.", "Densities of states are of both spins, and are converged to about 5%, except beside narrow peaks and in dips. Those at the Fermi level are averaged over about 0.1 eV, so beside a steep edge they take in its tail.", "The rest of the states lies in shells that aren't named, such as most elements' outer s, or in no orbital, as between the atoms. Most metals' empty p shells aren't projected on, so their neighbours' counts and shares take in part of that weight.", "These states are calculated without spin–orbit coupling, which would split Pt 5d.", "The remaining notes are on the crystal's structure and ground state.", "r²SCAN puts the magnetic metals Cr, Fe and Co too low in energy beside many of their compounds, so one that has been made can seem unstable, most of all where that element is among its competing phases.", "The magnetic orders were compared without spin–orbit coupling, which is strong on Ru, and can change which is lowest.", "r²SCAN can give a metal moments that are too large, or that the real one lacks, and can choose the wrong order."], "values": {"filled_shells": {"Fe 3d": {"electrons_per_atom": 6.4, "centre_eV": -3.97, "lower_mark_eV": -6.0, "upper_mark_eV": -1.2}, "Ru 4d": {"electrons_per_atom": 7.2, "centre_eV": -2.9, "lower_mark_eV": -6.0, "upper_mark_eV": -0.5}, "Pt 5d": {"electrons_per_atom": 8.9, "centre_eV": -3.49, "lower_mark_eV": -6.2, "upper_mark_eV": -0.7}}, "states_at_the_fermi_level_per_eV_per_atom": 1.31, "mean_states_per_eV_per_atom_in_ranges_from_the_fermi_level": {"−1.5 to 0 eV": 1.23, "−0.3 to 0 eV": 1.4, "0 to 0.3 eV": 1.05, "0 to 1.5 eV": 0.71}, "shares_at_the_fermi_level_percent": {"Pt 5d": 86, "Ru 4d": 7, "Fe 3d": 2, "the rest": 5}, "states_at_the_fermi_level_per_eV_per_atom_of_its_element": {"Fe 3d": 0.4, "Ru 4d": 1.39, "Pt 5d": 1.29}}, "structure": {"cell": {"a": 9.172, "b": 5.514, "c": 9.559}, "sites": [["Fe", "2a", 0, 0, 0], ["Ru", "2a", 0, 0, 0.4997], ["Pt", "2b", 0.5, 0, 0.164], ["Pt", "2b", 0.5, 0, 0.6644], ["Pt", "4c", 0.2449, 0, 0.8357], ["Pt", "4c", 0.2465, 0, 0.3356], ["Pt", "4d", 0, 0.2496, 0.2538], ["Pt", "4e", 0.5, 0.2499, 0.9146], ["Pt", "8f", 0.2401, 0.2494, 0.0829]], "relaxed_in": "r²SCAN", "starting_structure": "a calculated one from the Alexandria database"}, "ground_state": {"method": "r²SCAN", "program": "our DFT code", "energy_above_hull_meV_per_atom": 63, "magnetic_order": "antiferromagnetic"}, "notes_on_the_results": {"notes": ["Within 1.5 eV of the Fermi level the density of states, per eV and atom and averaged over about 0.1 eV, is highest (1.42) at −0.10 eV. Within 1.5 eV of the Fermi level it is lowest (0.39) at the upper end of that range."]}, "run_times": {"this_property": ["Our DFT code, r²SCAN single point with density of states (32 atoms, 112 k-points, 588-point k-mesh for the density of states, spin-polarised): 31 min on 16 vCPUs (Intel Xeon)."]}}